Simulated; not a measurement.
{"material": "amorphous SiO₂/largely crystalline HfO₂ with an oxide layer of 75% Zr and 25% Al", "family": "dipole layers between amorphous silica and largely crystalline hafnia", "design": {"dopant": "Zr", "codopant": "Al", "share": 25}, "added_cations_1e14_per_cm2": {"Al": 1.81, "Zr": 5.44}, "method": "Learned potentials made this structure. NEP89 quenched the two films, and PET-MAD relaxed them, and then, with every mass set to 25 u, melted the middle of the stack at 5000 K, held it at 3200 K for 4.5 ps, cooled it to 1400 K in 9 ps and then to 100 K, and relaxed it. r²SCAN at 500 eV (PAW, Γ point, dipole correction) then relaxed it for up to 12 steps, towards 0.12 eV/Å. Atoms tagged 0 stayed where the potentials put them, and those tagged 2 moved as one body. The undoped stacks' and crystalline oxides' values were calculated beforehand in the DFT code, with the same PAW files. A threshold shift is the vacuum step of a blank, which is the same stack with a layer of HfO₂, less this stack's.", "check_against_measurements": "This method missed its check: for six elements, differences between mean shifts were 0.32 V off, where 0.25 was allowed and predicting no change gives 0.44. That supports a large change's direction, and not its size. The other quantities are unchecked. Measured with Al alone, in other stacks: +40 mV for each 10¹⁴/cm² (Suarez-Segovia et al., IEEE Electron Device Letters), and +0.12 V for 0.56 nm of its oxide (Zheng et al., IEEE Transactions on Electron Devices, 2022). No measured shift was compared for Zr.", "limits": "There is no silicon channel, gate metal or fixed charge, and the layer was put at the interface by hand. The potentials have no explicit long-range electrostatics. PET-MAD's energies favour large dipoles more than r²SCAN's do, so it probably exaggerates differences between layers. The slab's free faces can set its gap. The melt's height is fixed by an assumed volume for each oxide, which the added thickness mostly repeats.", "note": "This is one small glass. Its step scatters from glass to glass by 0.6 to 1.2 V, depending on the layer, so only the mean of many is a prediction. A state's shares are as the DFT code divides it among the atoms, and another division would give other shares.", "zero_of_the_shifts": "The blank only adds HfO₂ to HfO₂, which should shift nothing, yet its vacuum step lies 0.26 ± 0.05 V from that of the stack with no layer, for an unknown cause. So the zero of these shifts is unsure by about that much, and those from the blank were mostly more negative than the measured ones. This layer's mean shift is negative from the blank and positive from the stack with no layer, so the calculation doesn't show which way it moves a threshold.", "threshold_shift_of_all_cells_V": {"mean": -0.049, "standard_error": 0.066, "cells": 128, "mean_from_the_stack_with_no_layer": 0.216}, "r2SCAN": {"vacuum_step_hafnia_less_silica_eV": -0.321, "slab_gap_eV": 3.711, "highest_filled_state_shares": {"O": 0.95, "Si": 0.0, "Hf": 0.05, "Zr": 0.0, "Al": 0.0}, "lowest_empty_state_shares": {"O": 0.42, "Si": 0.0, "Hf": 0.43, "Zr": 0.15, "Al": 0.0}, "threshold_shift_V": -1.048, "largest_force_left_eV_per_angstrom": 0.065, "dopants": {"Al": {"effective_coordination_number": 3.91, "oxygen_bond_angstrom": 1.754, "share_of_its_oxygens_on_Si": 0.5, "share_of_its_oxygens_on_Hf": 0.5}, "Zr": {"effective_coordination_number": 5.07, "oxygen_bond_angstrom": 2.079, "share_of_its_oxygens_on_Si": 0.33, "share_of_its_oxygens_on_Hf": 0.48}}, "Si_O_Si_bridges": 42, "oxygens_on_one_Si": 12, "O_O_bonds": 0}, "structure_from_the_learned_potentials": {"cell_angstrom": [10.5, 10.5, 29.0], "elements": "O O Si O O O O Si Si O O Si O O O Si O O Si Si Si O O Si O O O Si O O Si Si O O O O O Si Si O O O Si Si O O Si O O Si O O O O O O O O O Si O Si Si O O O O Si Si O O Si Hf O O O Hf Hf O O O Hf O Hf O Hf Hf O O Hf Hf O O O O Hf O O O O Hf Hf O Hf Hf O O O O O O O O O Hf Hf Hf Hf O O O O O Hf O O Hf O O O O Hf O O O Hf Hf O O O Hf O O O Zr Zr O Al Zr O O Zr O O O Zr O Al Zr O O O O O O O O", "tags": "10001011101011000110110111110011001110110101000100010101111001010000100011221212111121222222212221121212211211221112122212211111111212221122122111111111111111111111111", "positions_angstrom": [[9.803, 2.607, 10.749], [0.514, 7.755, 8.032], [7.578, 5.099, 6.07], [5.448, 2.96, 7.424], [0.058, 0.097, 10.998], [6.96, 9.418, 5.853], [9.64, 6.258, 9.503], [9.018, 3.384, 11.949], [2.536, 0.638, 9.349], [1.35, 4.02, 5.486], [9.163, 9.39, 12.69], [0.034, 3.964, 6.47], [1.267, 1.619, 9.319], [5.134, 9.615, 10.189], [3.249, 5.728, 5.716], [6.077, 6.374, 8.324], [7.47, 6.648, 5.496], [8.389, 4.73, 11.302], [10.311, 1.297, 9.966], [3.808, 7.034, 6.48], [6.29, 2.301, 12.007], [7.843, 2.383, 12.438], [5.039, 7.69, 5.651], [1.09, 1.139, 17.721], [2.139, 6.337, 12.734], [9.86, 3.697, 13.311], [6.15, 1.504, 10.592], [5.157, 4.828, 10.708], [6.71, 7.757, 7.757], [0.316, 5.029, 7.662], [6.406, 0.088, 9.799], [3.819, 9.413, 11.12], [4.504, 6.445, 7.854], [2.979, 3.756, 7.557], [8.711, 9.325, 15.444], [2.856, 0.191, 10.868], [10.335, 6.254, 11.991], [4.164, 3.02, 8.381], [9.082, 6.19, 11.016], [1.297, 9.04, 12.852], [4.05, 3.232, 5.233], [1.776, 6.075, 9.816], [5.555, 2.891, 5.818], [0.097, 10.059, 12.52], [9.461, 0.794, 8.664], [3.743, 1.508, 8.79], [9.966, 0.881, 7.135], [7.682, 9.862, 10.491], [0.534, 10.145, 6.822], [2.902, 4.169, 5.966], [2.411, 9.718, 8.561], [6.052, 5.922, 9.89], [6.595, 4.036, 5.306], [5.79, 3.846, 11.838], [0.008, 2.388, 6.858], [4.047, 9.604, 12.745], [0.569, 0.736, 13.605], [3.989, 5.618, 11.491], [3.152, 7.996, 10.834], [0.559, 6.25, 8.673], [9.084, 4.483, 5.904], [7.88, 8.923, 11.83], [1.488, 8.949, 7.476], [4.431, 3.848, 9.692], [8.576, 0.774, 6.324], [6.12, 1.372, 5.643], [6.996, 5.216, 7.606], [7.029, 0.372, 6.579], [2.617, 6.509, 11.18], [2.605, 8.134, 6.59], [6.599, 0.377, 8.203], [6.583, 7.89, 6.133], [7.114, 5.384, 18.5], [8.112, 0.263, 17.825], [6.51, 5.515, 23.759], [1.591, 0.267, 21.953], [6.696, 1.972, 18.364], [2.702, 9.014, 22.234], [2.999, 9.039, 20.149], [9.368, 3.765, 21.754], [3.139, 5.515, 20.126], [8.535, 7.477, 16.0], [2.774, 4.354, 17.812], [3.772, 3.74, 19.373], [4.068, 2.017, 23.723], [4.549, 8.455, 16.116], [0.115, 0.264, 23.34], [4.121, 0.268, 21.759], [9.316, 2.017, 23.714], [2.705, 2.017, 22.243], [7.952, 5.514, 22.231], [9.315, 5.52, 23.71], [6.511, 9.01, 23.759], [6.652, 2.275, 16.264], [1.259, 2.015, 23.767], [5.366, 0.261, 23.344], [4.118, 3.764, 21.759], [5.749, 6.922, 19.059], [2.526, 7.186, 17.919], [6.837, 3.762, 21.952], [9.566, 7.197, 19.664], [5.365, 7.262, 23.337], [5.567, 1.492, 13.228], [5.366, 3.763, 23.344], [7.954, 2.014, 22.236], [9.155, 6.438, 14.468], [5.901, 0.196, 19.223], [1.588, 3.765, 21.953], [1.814, 3.95, 13.931], [7.945, 1.759, 20.04], [9.365, 7.264, 21.748], [6.838, 0.263, 21.949], [8.205, 7.348, 18.143], [8.159, 3.534, 17.996], [6.661, 8.831, 18.51], [0.113, 3.765, 23.342], [1.253, 8.732, 17.502], [2.702, 5.516, 22.237], [1.257, 5.517, 23.761], [9.369, 0.268, 21.752], [0.068, 8.967, 19.178], [4.116, 7.262, 21.753], [6.51, 2.011, 23.763], [9.255, 0.287, 19.665], [3.058, 2.0, 20.07], [5.758, 3.875, 18.979], [3.893, 0.256, 19.436], [4.542, 8.924, 18.137], [1.876, 6.046, 15.35], [6.525, 8.346, 16.55], [4.858, 10.218, 15.115], [0.113, 7.264, 23.334], [8.162, 5.678, 20.109], [1.584, 7.265, 21.942], [4.068, 9.012, 23.709], [7.952, 9.013, 22.229], [1.243, 5.457, 17.242], [2.333, 0.131, 18.071], [6.836, 7.264, 21.942], [1.26, 9.011, 23.759], [3.812, 7.303, 19.536], [9.317, 9.015, 23.704], [4.066, 5.517, 23.714], [4.503, 6.906, 14.955], [8.388, 3.69, 16.07], [4.628, 2.055, 15.73], [0.251, 5.854, 18.923], [9.05, 0.278, 16.254], [0.314, 5.598, 13.798], [2.509, 9.008, 15.765], [6.655, 9.148, 12.836], [0.811, 2.493, 14.813], [10.359, 4.381, 15.955], [2.781, 1.455, 14.781], [0.218, 1.442, 19.027], [2.47, 10.095, 14.106], [1.382, 2.37, 16.77], [5.549, 10.249, 13.484], [3.394, 5.395, 14.242], [4.42, 3.845, 15.072], [8.035, 7.392, 11.331], [8.065, 9.026, 20.082], [7.484, 5.51, 16.47], [4.547, 1.858, 17.802], [0.244, 0.008, 16.81], [9.305, 1.884, 15.551], [10.49, 7.438, 16.74]]}, "structure_after_r2SCAN": {"cell_angstrom": [10.5, 10.5, 29.0], "elements": "O O Si O O O O Si Si O O Si O O O Si O O Si Si Si O O Si O O O Si O O Si Si O O O O O Si Si O O O Si Si O O Si O O Si O O O O O O O O O Si O Si Si O O O O Si Si O O Si Hf O O O Hf Hf O O O Hf O Hf O Hf Hf O O Hf Hf O O O O Hf O O O O Hf Hf O Hf Hf O O O O O O O O O Hf Hf Hf Hf O O O O O Hf O O Hf O O O O Hf O O O Hf Hf O O O Hf O O O Zr Zr O Al Zr O O Zr O O O Zr O Al Zr O O O O O O O O", "tags": "10001011101011000110110111110011001110110101000100010101111001010000100011221212111121222222212221121212211211221112122212211111111212221122122111111111111111111111111", "positions_angstrom": [[9.809, 2.658, 10.665], [0.514, 7.755, 8.032], [7.578, 5.099, 6.07], [5.448, 2.96, 7.424], [0.08, 0.133, 10.943], [6.96, 9.418, 5.853], [9.614, 6.258, 9.441], [9.02, 3.415, 11.871], [2.534, 0.642, 9.338], [1.35, 4.02, 5.486], [9.254, 9.302, 12.579], [0.034, 3.964, 6.47], [1.283, 1.642, 9.285], [5.166, 9.61, 10.123], [3.249, 5.728, 5.716], [6.077, 6.374, 8.324], [7.47, 6.648, 5.496], [8.351, 4.741, 11.226], [10.326, 1.332, 9.93], [3.808, 7.034, 6.48], [6.308, 2.306, 11.975], [7.864, 2.396, 12.373], [5.039, 7.69, 5.651], [1.149, 1.15, 17.507], [2.116, 6.438, 12.647], [9.878, 3.73, 13.206], [6.148, 1.512, 10.564], [5.157, 4.83, 10.706], [6.71, 7.757, 7.757], [0.316, 5.029, 7.662], [6.429, 0.096, 9.788], [3.859, 9.403, 11.054], [4.504, 6.445, 7.854], [2.979, 3.756, 7.557], [8.729, 9.375, 15.228], [2.883, 0.183, 10.846], [10.336, 6.253, 11.888], [4.164, 3.02, 8.381], [9.062, 6.194, 10.954], [1.385, 9.063, 12.714], [4.05, 3.232, 5.233], [1.787, 6.065, 9.778], [5.555, 2.891, 5.818], [0.149, 10.048, 12.44], [9.461, 0.794, 8.664], [3.743, 1.508, 8.79], [9.966, 0.881, 7.135], [7.717, 9.891, 10.465], [0.534, 10.145, 6.822], [2.902, 4.169, 5.966], [2.411, 9.718, 8.561], [6.036, 5.935, 9.892], [6.595, 4.036, 5.306], [5.789, 3.845, 11.828], [0.008, 2.388, 6.858], [4.125, 9.581, 12.659], [0.597, 0.729, 13.509], [3.974, 5.597, 11.504], [3.232, 7.976, 10.717], [0.559, 6.25, 8.673], [9.084, 4.483, 5.904], [7.922, 8.913, 11.771], [1.488, 8.949, 7.476], [4.434, 3.859, 9.683], [8.576, 0.774, 6.324], [6.12, 1.372, 5.643], [6.996, 5.216, 7.606], [7.029, 0.372, 6.579], [2.627, 6.535, 11.12], [2.605, 8.134, 6.59], [6.599, 0.377, 8.203], [6.583, 7.89, 6.133], [7.141, 5.408, 18.271], [8.156, 0.286, 17.596], [6.553, 5.532, 23.512], [1.634, 0.284, 21.706], [6.754, 2.01, 18.143], [2.745, 9.031, 21.988], [3.018, 9.046, 19.907], [9.411, 3.783, 21.508], [3.185, 5.528, 19.881], [8.547, 7.523, 15.783], [2.869, 4.379, 17.583], [3.84, 3.746, 19.16], [4.11, 2.034, 23.476], [4.539, 8.424, 15.976], [0.158, 0.281, 23.093], [4.164, 0.285, 21.512], [9.359, 2.034, 23.468], [2.748, 2.034, 21.997], [7.995, 5.532, 21.984], [9.358, 5.537, 23.464], [6.554, 9.027, 23.513], [6.702, 2.325, 16.037], [1.302, 2.033, 23.52], [5.409, 0.279, 23.097], [4.161, 3.781, 21.513], [5.789, 6.933, 18.818], [2.622, 7.216, 17.651], [6.88, 3.78, 21.705], [9.592, 7.234, 19.436], [5.408, 7.279, 23.09], [5.601, 1.482, 13.189], [5.409, 3.78, 23.098], [7.996, 2.031, 21.99], [9.129, 6.419, 14.286], [5.949, 0.234, 18.994], [1.631, 3.782, 21.707], [1.857, 3.986, 13.734], [7.991, 1.79, 19.8], [9.408, 7.281, 21.501], [6.881, 0.281, 21.703], [8.244, 7.386, 17.901], [8.211, 3.572, 17.758], [6.706, 8.874, 18.276], [0.156, 3.782, 23.096], [1.278, 8.734, 17.301], [2.745, 5.534, 21.99], [1.3, 5.535, 23.514], [9.412, 0.286, 21.505], [0.085, 9.008, 18.946], [4.159, 7.28, 21.506], [6.553, 2.029, 23.516], [9.295, 0.309, 19.432], [3.094, 2.015, 19.827], [5.819, 3.9, 18.775], [3.938, 0.265, 19.221], [4.598, 8.954, 17.966], [1.952, 6.064, 15.177], [6.538, 8.378, 16.324], [4.849, 10.224, 15.024], [0.156, 7.282, 23.088], [8.221, 5.699, 19.856], [1.628, 7.282, 21.696], [4.111, 9.03, 23.463], [7.995, 9.031, 21.982], [1.33, 5.462, 17.044], [2.384, 0.141, 17.851], [6.879, 7.281, 21.695], [1.302, 9.029, 23.513], [3.864, 7.314, 19.323], [9.36, 9.033, 23.458], [4.109, 5.535, 23.468], [4.556, 6.913, 14.76], [8.428, 3.743, 15.841], [4.68, 2.097, 15.538], [0.352, 5.96, 18.701], [9.108, 0.316, 16.038], [0.348, 5.636, 13.709], [2.537, 9.024, 15.59], [6.727, 9.15, 12.803], [0.869, 2.537, 14.648], [10.432, 4.416, 15.755], [2.833, 1.514, 14.584], [0.26, 1.458, 18.799], [2.528, 10.139, 13.977], [1.455, 2.403, 16.586], [5.6, 10.229, 13.435], [3.464, 5.412, 14.031], [4.484, 3.876, 14.856], [8.006, 7.391, 11.239], [8.097, 9.045, 19.845], [7.489, 5.538, 16.253], [4.606, 1.907, 17.594], [0.305, 0.034, 16.577], [9.358, 1.929, 15.369], [10.522, 7.483, 16.481]]}, "run_times": ["melt and quench of 2 cells with the learned potential PET-MAD, 64 runs (167 atoms): 2,811 to 7,148 s each on 4 vCPUs (AMD EPYC, Intel Xeon).", "r²SCAN relaxation, 128 runs (167 atoms): 130 to 963 s each on 16 vCPUs (AMD EPYC, Intel Xeon).", "HSE06 single point, 4 runs (167 atoms): 444 to 1,041 s each on 16 vCPUs (AMD EPYC, Intel Xeon)."]}